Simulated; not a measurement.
{"series": "Competing phases: rutile TiO₂ with n times 2 La for Ti and 1 O vacancy, in the lowest arrangement found, stress-free", "what_changes": "the share", "about": "These values are gathered from the members' own records, and the series may have further members that aren't given here. A pair of members is compared in the methods that have both. The methods disagree on it if two put it in opposite orders, each by more than any stated margin, and it's otherwise too close to tell if one is within that margin. Signs are counted likewise. A percentage is null where the mean size is within the margin. Agreement between methods doesn't show that they're right.", "quantities": [{"quantity": "the anatase phase's energy over the rutile one's, in meV per formula unit"}, {"quantity": "the brookite phase's energy over the rutile one's, in meV per formula unit", "methods_and_checks": [{"for": ["n = 0"], "about": "DFT in VASP at 0 K, in small ordered cells, from structures that the learned potential PET-MAD proposed. Each functional has its own relaxations, but for HSE06, which is on the r²SCAN+rVV10 structures. Of the checks against measurements that bear on such cells, r²SCAN+rVV10 passed none and missed 1, as the members' records say. Every method here puts undoped anatase, brookite and α-PbO₂-type TiO₂ below rutile, though all three are measured to lie above it."}, {"for": ["n = 1 in 16 formula units, Ti₁₄La₂O₃₁", "n = 1 in 8 formula units, Ti₆La₂O₁₅", "n = 2 in 8 formula units, Ti₄La₄O₁₄"], "about": "DFT in VASP at 0 K, in small ordered cells, from structures that the learned potential PET-MAD proposed. Each functional has its own relaxations, but for HSE06, which is on the r²SCAN+rVV10 structures. Of the checks against measurements that bear on such cells, r²SCAN+rVV10 passed none and missed 1, as the members' records say. A doped cell is one arrangement in one shape of cell, either of which can decide the sign of a change. Every method here puts undoped anatase, brookite and α-PbO₂-type TiO₂ below rutile, though all three are measured to lie above it."}], "members": [{"member": "n = 0", "PBEsol": -41.3, "LDA": -31.4, "HSE06": -40.8}, {"member": "n = 1 in 16 formula units, Ti₁₄La₂O₃₁", "note": "As the cell repeats, its added La atoms form endless rows of sites under 4.7 Å apart, with the arrangement that is lowest in PBEsol. The rutile cell ends in another form in PBEsol than in r²SCAN+rVV10 and the LDA, so their values are for different structures, in which some distances differ by about 1.1 Å or more, even at one volume. The rutile cell is partly rebuilt, since in r²SCAN+rVV10 and the LDA its framework has 5 bonds that the ideal phase lacks. The rutile cell is partly rebuilt, since in PBEsol its framework has 2 bonds that the ideal phase lacks. The brookite cell is partly rebuilt, since its framework has 4 bonds that the ideal phase lacks. HSE06's energy for the rutile cell isn't for the form that r²SCAN+rVV10 kept, but for another of that functional's relaxed forms, which HSE06 puts 19 meV per formula unit lower.", "PBEsol": -64.9, "LDA": -73.6, "HSE06": -58.0}, {"member": "n = 1 in 8 formula units, Ti₆La₂O₁₅", "note": "From some starts the learned potential relaxed the rutile cell into another structure, which it put about 143 meV per formula unit lower, so that cell is probably only metastable. The rutile cell is partly rebuilt, since its framework has 4 bonds that the ideal phase lacks. From some starts the learned potential relaxed the brookite cell into another structure, which it put about 38 meV per formula unit lower, so that cell is probably only metastable. The brookite cell is partly rebuilt, since its framework has 5 bonds that the ideal phase lacks.", "PBEsol": -121.7, "LDA": -160.3, "HSE06": -104.5}, {"member": "n = 2 in 8 formula units, Ti₄La₄O₁₄", "note": "As the cell repeats, its added La atoms form endless sheets of sites under 4.7 Å apart. From some starts the learned potential relaxed the rutile cell into another structure, which it put about 393 meV per formula unit lower, so that cell is probably only metastable. The rutile cell is partly rebuilt, since its framework has 4 bonds that the ideal phase lacks. From some starts the learned potential relaxed the brookite cell into another structure, which it put about 425 meV per formula unit lower, so that cell is probably only metastable. The brookite cell is partly rebuilt, since its framework has 5 bonds that the ideal phase lacks.", "PBEsol": -89.0, "LDA": -42.7, "HSE06": -144.8}]}, {"quantity": "the α-PbO₂-type phase's energy over the rutile one's, in meV per formula unit", "methods_and_checks": [{"for": ["n = 0"], "about": "DFT in VASP at 0 K, in small ordered cells, from structures that the learned potential PET-MAD proposed. Each functional has its own relaxations, but for HSE06, which is on the r²SCAN+rVV10 structures. Of the checks against measurements that bear on such cells, r²SCAN+rVV10 passed none and missed 1, as the members' records say. Every method here puts undoped anatase, brookite and α-PbO₂-type TiO₂ below rutile, though all three are measured to lie above it."}, {"for": ["n = 1 in 16 formula units, Ti₁₄La₂O₃₁", "n = 1 in 12 formula units, Ti₁₀La₂O₂₃", "n = 1 in 8 formula units, Ti₆La₂O₁₅", "n = 2 in 8 formula units, Ti₄La₄O₁₄"], "about": "DFT in VASP at 0 K, in small ordered cells, from structures that the learned potential PET-MAD proposed. Each functional has its own relaxations, but for HSE06, which is on the r²SCAN+rVV10 structures. Of the checks against measurements that bear on such cells, r²SCAN+rVV10 passed none and missed 1, as the members' records say. A doped cell is one arrangement in one shape of cell, either of which can decide the sign of a change. Every method here puts undoped anatase, brookite and α-PbO₂-type TiO₂ below rutile, though all three are measured to lie above it."}], "members": [{"member": "n = 0", "PBEsol": -22.4, "LDA": -28.5, "HSE06": -6.2}, {"member": "n = 1 in 16 formula units, Ti₁₄La₂O₃₁", "note": "As the cell repeats, its added La atoms form endless rows of sites under 4.7 Å apart, with the arrangement that is lowest in PBEsol. The rutile cell ends in another form in PBEsol than in r²SCAN+rVV10 and the LDA, so their values are for different structures, in which some distances differ by about 1.1 Å or more, even at one volume. The rutile cell is partly rebuilt, since in r²SCAN+rVV10 and the LDA its framework has 5 bonds that the ideal phase lacks. The rutile cell is partly rebuilt, since in PBEsol its framework has 2 bonds that the ideal phase lacks. The α-PbO₂-type cell may be better seen as another phase, since in r²SCAN+rVV10 1 of its Ti's octahedra has twisted into a trigonal prism. The α-PbO₂-type cell is partly rebuilt, since its framework has 8 bonds that the ideal phase lacks. HSE06's energy for the rutile cell isn't for the form that r²SCAN+rVV10 kept, but for another of that functional's relaxed forms, which HSE06 puts 19 meV per formula unit lower.", "PBEsol": -112.9, "LDA": -136.1, "HSE06": -103.1}, {"member": "n = 1 in 12 formula units, Ti₁₀La₂O₂₃", "note": "From some starts the learned potential relaxed the rutile cell into another structure, which it put about 52 meV per formula unit lower, so that cell is probably only metastable. The rutile cell is partly rebuilt, since its framework has 6 bonds that the ideal phase lacks. From some starts the learned potential relaxed the α-PbO₂-type cell into another structure, which it put about 34 meV per formula unit lower, so that cell is probably only metastable. The α-PbO₂-type cell is partly rebuilt, since its framework has 7 bonds that the ideal phase lacks.", "PBEsol": -69.6, "LDA": -97.7, "HSE06": -49.0}, {"member": "n = 1 in 8 formula units, Ti₆La₂O₁₅", "note": "From some starts the learned potential relaxed the rutile cell into another structure, which it put about 143 meV per formula unit lower, so that cell is probably only metastable. The rutile cell is partly rebuilt, since its framework has 4 bonds that the ideal phase lacks. From some starts the learned potential relaxed the α-PbO₂-type cell into another structure, which it put about 89 meV per formula unit lower, so that cell is probably only metastable. The α-PbO₂-type cell is partly rebuilt, since its framework has 5 bonds that the ideal phase lacks.", "PBEsol": -132.0, "LDA": -180.1, "HSE06": -101.2}, {"member": "n = 2 in 8 formula units, Ti₄La₄O₁₄", "note": "It has no value, as its own record explains."}], "agreement": {"margin": 1.5, "all methods": {"on_each_member's_sign": {"agree": 4, "disagree": 0}, "on_each_pair's_order": {"agree": 5, "disagree": 1}}}}]}